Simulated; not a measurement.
{"formula": "MoS2", "space_group": "P6_3/mmc", "property": "point defect", "of": {"defect": "interstitial K"}, "method": {"name": "HSE06 supercell at one k-point, with the atoms relaxed from where r²SCAN+rVV10 left them after a search in PBEsol, and corrected for its size, with r²SCAN+rVV10's changes of energy in a larger supercell of 114 atoms", "program": "VASP 6.6.1, with our DFT code for the band gap and the permittivities, and pydefect 0.10.1 for the correction", "known_error": "This sort of defect wasn't checked systematically, but donors' levels deeper than 0.1 eV were 0.3 eV from measured ones on average, and anion vacancies' 0.5 eV; those tests had no larger supercell and no relaxation in the hybrid. This method failed a later check on impurities of many sorts, though it would have passed without the cases in Ge. It missed 11 of 52 measured levels, and we allowed at most a fifth. With each missed one put at a band edge, it was off by 17% of the gap on average, and a guess of mid-gap by 24%. That leaves out 54 more, which it hadn't settled or hadn't been run for. Of the 33 in hosts other than Ge it missed 2, and was off by 9%, against that guess's 24%."}, "notes": ["Charges from +1 to −1 were calculated, in a supercell of 54 atoms whose images lie 9.5 Å apart. There, at one mean-value k-point, away from Γ, VASP relaxed eight defect structures with PBEsol, and then, with r²SCAN+rVV10, the best at each charge that the defect held. A relaxation stops, often at its first step in the second functional, once it is predicted to gain under 4 meV more in the first or 8 meV in the second, and that gain is counted. One that runs out of steps may have up to 50 meV left. The size correction (after Kumagai and Oba) uses a static permittivity of 5.8 to 14.8 by axis.", "Only its likeliest places were calculated, so a lower one may have been missed. Only the nearest neighbours are listed, so longer bonds may be left out.", "A shallow level's depth isn't the hybrid's own, since the model takes its mass and permittivity from the study in r²SCAN."], "caution": "Some of these results are doubtful; see the notes after them.", "values": {"host_band_gap_eV": 1.45, "stable_charges": [1, 0], "transition_levels": [{"charges": "+1/0", "above_valence_band_eV": 1.36, "below_conduction_band_eV": 0.09, "kind": "shallow donor"}]}, "structure": {"cell": {"a": 3.173, "c": 12.435}, "sites": [["Mo", "2c", "1/3", "2/3", 0.25], ["S", "4f", "1/3", "2/3", 0.6249]], "relaxed_in": "r²SCAN+rVV10", "starting_structure": "a measured one from the Crystallography Open Database"}, "ground_state": {"method": "r²SCAN+rVV10", "program": "our DFT code", "energy_above_hull_meV_per_atom": 0, "magnetic_order": "none"}, "notes_on_the_results": {"notes": ["VASP then relaxed the perfect cell and two of the defect's structures in HSE06, on the same lattice but without dispersion forces. The perfect cell's atoms moved by up to 0.02 Å, which gained 0.19 eV, and the defect's structures were given the same moves beforehand. The valence-band top is the perfect cell's highest level, moved by r²SCAN's step from its k-point to the true top. The gap of 1.45 eV is HSE06's by our DFT code on r²SCAN's structure, less the 0.02 eV by which relaxing narrowed it at the cell's k-point.", "With r²SCAN+rVV10, VASP also relaxed the states that are stable or nearly so in a larger supercell, of 114 atoms whose images lie 13.8 Å apart, and corrected them likewise. That changed their energies by +0.21 eV at +1. HSE06 wasn't run in that cell, and its energies at those charges are given the same changes.", "As the Fermi level rises through the gap, the defect's charge goes from +1 to 0. (+1/0) is shallow: no deeper state of its electron was found, and a hydrogen-like model with a calculated band mass of 0.78 free-electron masses binds it by roughly 0.09 eV. No negative state was found to be stable in the gap.", "Counting from the valence-band top, the study from r²SCAN+rVV10's energies, in HSE06's gap of 1.47 eV on r²SCAN's structure, has (+1/0) shallow, about 0.09 eV from the conduction-band bottom by a hydrogen-like model.", "At a charge of +1, it has 6 S at 2.68 Å.", "In HSE06 some of the charge is in a band at a charge of 0, so that state is left out.", "The defect's own relaxation in HSE06 gained 0.01 eV at +1.", "These further numbers aren't settled. A state at a charge of 0 isn't counted, since some of the charge is in a band. If it is counted, then by HSE06's own states, at +1 and 0, (+1/0) lies 0.12 eV below the conduction-band bottom. The energy of so spread an electron depends on the cell. At its one k-point, the perfect crystal's lowest empty level lies 0.39 eV above the conduction-band bottom, and the electron gains up to 0.13 eV by exchange with itself.", "The functionals r²SCAN+rVV10, HSE06 and DD-RSH-CAM agree that this defect can turn positive (a donor level), and that it is stable at a charge of +1 and 0. A level counts here however deep it is, and needn't dope the crystal. The one level that can be compared is (+1/0): r²SCAN+rVV10 and HSE06 make it shallow by the same hydrogen-like model, and differ by under 1% of the gap. Levels that aren't settled in DD-RSH-CAM are left out of this comparison, and the functionals may differ more on those. These results aren't independent: each hybrid starts from r²SCAN+rVV10's structures and spins and tries no other charge, and r²SCAN+rVV10 takes HSE06's band edges.", "Across a series of dopants between the atoms in this crystal, r²SCAN+rVV10 and HSE06 mostly agree on the trend of the levels that both give as values. Among 18 dopants, 64 pairs of those levels have the same charges and lie at least 5% of the gap apart in some functional, and both put 55 of these pairs in the same order. That leaves out any level that one of them doesn't settle, on which they may agree less. On whether a dopant can turn positive, negative, both or neither anywhere in the gap, they agree for 22 of the 23 whose stable charges both give. DD-RSH-CAM has too few of those levels to be compared.", "The remaining notes are on the crystal's structure and ground state.", "At its size, the gap in r²SCAN+rVV10 is typically 20 to 40% too narrow, by our tests, and can be under half the real one."]}, "run_times": {"this_property": ["Our DFT code, r²SCAN single point, 2 runs (6 atoms): 4 s (98 k-points) and 9 s (432 k-points) on 4 vCPUs (Intel Xeon).", "Our DFT code, r²SCAN single point with band energies, 4 runs (6 atoms): from 7 s (98 k-points, bands at 8 k-points) to 11 s (98 k-points, bands at 79 k-points) on 4 vCPUs (Intel Xeon), summing to 34 s.", "Our DFT code, HSE06 single point with band energies (6 atoms, 243 k-points, bands at 4 k-points): 47 s on 16 vCPUs (Intel Xeon).", "Our DFT code, r²SCAN DFPT Γ-point phonons, permittivity and Born charges with their ground state (6 atoms, 243 k-points, further k-points of its own for the field's response): 12 s on 16 vCPUs (Intel Xeon).", "pydefect, finite-size charge corrections, 10 runs: 2 to 3 s each on 4 vCPUs, summing to 25 s.", "Its runs, timed or not, include those on the perfect crystal, and the semilocal search for the defect's structures."]}}